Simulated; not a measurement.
{"formula": "CoSi", "space_group": "P2_13", "property": "dilute substitutional solute", "of": {"solute": "As"}, "method": {"name": "r²SCAN supercell, relaxed in a fixed cell and corrected for its strain", "program": "dft", "known_error": "In pure non-magnetic metals, plain r²SCAN missed 22 measured heats of solution by 0.13 eV on average and up to 0.5, 32 changes of volume by 0.6 Å³ and up to 3.8, with transition metals' the worst, and 18 bindings with a vacancy by 0.07 eV and up to 0.2, and all three heats at saturation were 0.3 to 0.7 eV too high; no compound was checked."}, "notes": ["One atom of As took the place of one of Si or Co in a supercell of 72 atoms that repeats every 9.8 Å, and the atoms were relaxed in the fixed cell. Each of two unlike sites was calculated.", "No site between the atoms was calculated. Each relaxation kept its starting symmetry, so a lower form with less would have been missed. Zero-point motion and the entropy of vibrations are left out."], "caution": "The crystal's structure or ground state is in some doubt; see the notes after the results.", "values": {"replaces": "Si", "heat_of_solution_from_its_element_eV": 0.64, "chemical_potential_of_the_replaced_atom_for_that_heat_from_its_element_eV": -0.96, "heat_of_solution_at_saturation_eV": 1.05, "change_of_volume_Å3_per_solute_atom": 3.1}, "structure": {"cell": {"a": 4.383}, "sites": [["Co", "4a", 0.1043, 0.1043, 0.1043], ["Si", "4a", 0.4064, 0.4064, 0.4064]], "relaxed_in": "r²SCAN", "starting_structure": "a measured one from the Crystallography Open Database"}, "ground_state": {"method": "r²SCAN", "program": "dft", "energy_above_hull_meV_per_atom": 0, "magnetic_order": "none"}, "notes_on_the_results": {"notes": ["Its heat of solution on Si is 0.64 eV, counted from black As (space group Cmce, not its usual form). That is for the growth of the host that favours the solute most, with a chemical potential, counted from the element at 0 K, of −0.96 eV for Si, in equilibrium with elemental Co. It would be 4.79 eV on Co, in the growth that favours each. At saturation the heat on Si is 1.05 eV, with chemical potentials, counted from the elements at 0 K, of −0.42 eV for As and −0.96 eV for Si, in equilibrium with solid CoAs₂ from the Materials Project and solid Co₃Si (structure by analogy). The higher that is, the less dissolves.", "Relaxing moves the nearest atoms: 7 Co by 0.01 Å outwards on average; 6 Si by 0.05 Å outwards on average. By the cell's stress and the host's bulk modulus, each atom of As would swell the crystal by 3.1 Å³, or 30% of a mean atom's volume. No moment was put on the solute.", "The remaining notes are on the crystal's structure and ground state.", "Learned potentials relaxed some other structures of this formula and put them higher, and DFT didn't calculate them, so one may still be lower."]}, "run_times": {"this_property": ["Choice of a supercell: 2 s on 16 vCPUs (AMD EPYC).", "r²SCAN single point, 4 runs: from 4 s (8 atoms, 1,944 k-points) to 6 s (72 atoms, 3×3×3 k-mesh, spin-polarised) on one H100 GPU, summing to 18 s.", "r²SCAN single point, 3 runs (72 atoms): from 2.4 min (3×3×3 k-mesh, spin-polarised) to 5.5 min (6×6×6 k-mesh) on 16 vCPUs (AMD EPYC), summing to 13 min.", "r²SCAN relaxation in a fixed cell, 3 runs (72 atoms, 3×3×3 k-mesh): from 94 s to 2.9 min (both of those: 4 steps) on 16 vCPUs, summing to 6.5 min.", "r²SCAN relaxation in a fixed cell (72 atoms, 3×3×3 k-mesh, 4 steps): 5 s on one H100 GPU.", "Together these used 5.1 vCPU-hours and 23 s of an H100.", "Its runs, timed or not, include those on the perfect crystal, but not any shared ones behind its elements' energies and its competing phases."]}}